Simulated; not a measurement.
{"material": "amorphous SiO₂/largely crystalline HfO₂ with an oxide layer of 75% Y and 25% Ga", "family": "dipole layers between amorphous silica and largely crystalline hafnia", "design": {"dopant": "Ga", "codopant": "Y", "share": 75}, "added_cations_1e14_per_cm2": {"Ga": 1.81, "Y": 5.44}, "method": "Learned potentials made this structure. NEP89 quenched the two films, and PET-MAD relaxed them, and then, with every mass set to 25 u, melted the middle of the stack at 5000 K, held it at 3200 K for 4.5 ps, cooled it to 1400 K in 9 ps and then to 100 K, and relaxed it. r²SCAN at 500 eV (PAW, Γ point, dipole correction) then relaxed it for up to 12 steps, towards 0.12 eV/Å. Atoms tagged 0 stayed where the potentials put them, and those tagged 2 moved as one body. The undoped stacks' and crystalline oxides' values were calculated beforehand in the DFT code, with the same PAW files. A threshold shift is the vacuum step of a blank, which is the same stack with a layer of HfO₂, less this stack's.", "check_against_measurements": "This method missed its check: for six elements, differences between mean shifts were 0.32 V off, where 0.25 was allowed and predicting no change gives 0.44. That supports a large change's direction, and not its size. The other quantities are unchecked. No measured shift was compared for Ga. Measured with Y alone, in other stacks: −0.14 V for 0.1 nm of its oxide, and −0.22 V for 0.7 nm (Zheng et al., IEEE Transactions on Electron Devices, 2022).", "limits": "There is no silicon channel, gate metal or fixed charge, and the layer was put at the interface by hand. The potentials have no explicit long-range electrostatics. PET-MAD's energies favour large dipoles more than r²SCAN's do, so it probably exaggerates differences between layers. The slab's free faces can set its gap. The melt's height is fixed by an assumed volume for each oxide, which the added thickness mostly repeats.", "note": "This is one small glass. Its step scatters from glass to glass by 0.6 to 1.2 V, depending on the layer, so only the mean of many is a prediction. A state's shares are as the DFT code divides it among the atoms, and another division would give other shares.", "zero_of_the_shifts": "The blank only adds HfO₂ to HfO₂, which should shift nothing, yet its vacuum step lies 0.26 ± 0.05 V from that of the stack with no layer, for an unknown cause. So the zero of these shifts is unsure by about that much, and those from the blank were mostly more negative than the measured ones. This layer's mean shift is negative from the blank and positive from the stack with no layer, so the calculation doesn't show which way it moves a threshold.", "threshold_shift_of_all_cells_V": {"mean": -0.229, "standard_error": 0.067, "cells": 128, "mean_from_the_stack_with_no_layer": 0.036}, "r2SCAN": {"vacuum_step_hafnia_less_silica_eV": -1.393, "slab_gap_eV": 4.144, "highest_filled_state_shares": {"O": 0.95, "Si": 0.02, "Hf": 0.01, "Ga": 0.0, "Y": 0.02}, "lowest_empty_state_shares": {"O": 0.42, "Si": 0.0, "Hf": 0.53, "Ga": 0.0, "Y": 0.05}, "threshold_shift_V": -0.61, "largest_force_left_eV_per_angstrom": 0.052, "dopants": {"Ga": {"effective_coordination_number": 4.3, "oxygen_bond_angstrom": 1.9, "share_of_its_oxygens_on_Si": 0.25, "share_of_its_oxygens_on_Hf": 0.62}, "Y": {"effective_coordination_number": 5.55, "oxygen_bond_angstrom": 2.286, "share_of_its_oxygens_on_Si": 0.52, "share_of_its_oxygens_on_Hf": 0.59}}, "Si_O_Si_bridges": 40, "oxygens_on_one_Si": 16, "O_O_bonds": 0}, "structure_from_the_learned_potentials": {"cell_angstrom": [10.5, 10.5, 30.0], "elements": "O O Si O Si Si Si O O O O Si O O O O O O O Si O Si O Si O Si Si O O Si O Si O O O O O Si O O Si O Si Si O O Si O O O O Si Si O O O Si O Si O O O O O O O O Si O Si Si O Hf O O Hf O Hf O O Hf O Hf O O O O O Hf Hf O O Hf O O O O Hf O O Hf O O O O O O O Hf Hf O O O O Hf O Hf O Hf Hf O O Hf Hf Hf O O Hf O O Hf O Hf O O O O Hf O Hf O O O O O Ga O O O Ga Y O O O O Y O O Y O Y Y O Y", "tags": "01110001101101101001010101101101101111000100010111111011000110001001110122111111122221211221121121211211112212212122222112221121222221112211212111111111111111111111", "positions_angstrom": [[1.367, 3.552, 9.356], [10.447, 4.873, 11.449], [6.862, 4.86, 9.928], [1.72, 1.319, 13.688], [2.68, 0.043, 7.561], [1.785, 3.06, 7.86], [7.221, 2.867, 6.245], [4.843, 1.624, 14.517], [8.985, 9.822, 11.297], [1.906, 1.447, 7.793], [6.784, 0.826, 11.299], [4.088, 8.448, 12.641], [5.672, 4.278, 8.948], [9.158, 1.569, 16.091], [6.824, 8.494, 11.574], [3.459, 10.0, 8.907], [3.191, 3.529, 14.15], [0.466, 3.497, 6.935], [2.461, 7.602, 8.887], [0.241, 0.74, 13.027], [6.526, 1.433, 5.844], [0.818, 6.283, 11.838], [8.234, 2.994, 7.597], [7.416, 9.869, 10.92], [9.153, 5.465, 6.867], [6.502, 6.973, 12.172], [6.104, 3.782, 17.617], [6.089, 9.77, 7.078], [9.805, 0.008, 14.138], [4.734, 3.069, 13.797], [8.081, 5.749, 9.186], [10.438, 9.17, 11.14], [1.98, 3.257, 11.934], [5.876, 3.805, 6.458], [7.507, 2.407, 13.267], [10.466, 7.581, 11.501], [6.231, 5.965, 10.916], [1.399, 4.217, 10.801], [10.291, 7.312, 8.18], [7.688, 7.738, 7.656], [4.943, 3.433, 7.769], [8.946, 4.718, 15.053], [8.811, 6.591, 7.988], [9.366, 3.856, 6.715], [3.839, 0.305, 6.414], [3.676, 8.394, 11.054], [5.399, 0.698, 6.81], [2.04, 5.735, 10.875], [5.143, 2.851, 12.209], [7.515, 6.291, 13.216], [4.617, 9.854, 13.121], [1.99, 7.091, 14.556], [6.676, 2.353, 11.871], [5.242, 8.067, 8.868], [7.353, 3.558, 10.88], [0.632, 5.391, 16.935], [3.756, 8.474, 9.439], [8.5, 3.417, 5.326], [6.584, 8.789, 8.245], [5.061, 7.174, 12.926], [10.086, 1.993, 12.328], [1.533, 9.385, 7.265], [3.312, 3.668, 7.558], [7.314, 9.8, 9.294], [5.755, 4.027, 14.567], [0.505, 9.265, 9.658], [5.182, 1.82, 8.0], [9.845, 0.09, 15.772], [4.354, 8.848, 18.312], [1.785, 2.982, 13.539], [1.046, 8.33, 8.444], [0.868, 10.039, 12.119], [8.445, 9.65, 23.14], [4.947, 0.586, 24.667], [8.674, 1.868, 20.459], [1.648, 1.035, 17.712], [1.99, 6.929, 20.773], [3.161, 5.331, 20.313], [0.835, 7.802, 15.429], [5.24, 1.639, 20.109], [10.116, 0.37, 20.379], [10.192, 5.518, 22.859], [1.44, 4.399, 23.144], [3.195, 0.262, 22.856], [3.193, 5.51, 22.849], [6.867, 9.697, 18.741], [10.195, 0.267, 22.848], [5.041, 9.317, 21.021], [10.209, 3.583, 20.341], [6.694, 6.986, 24.241], [1.442, 0.584, 24.668], [6.676, 4.063, 19.129], [10.347, 7.233, 17.064], [1.44, 3.026, 24.618], [10.456, 0.302, 18.512], [8.322, 4.311, 21.038], [4.939, 3.028, 24.622], [9.931, 3.683, 16.508], [3.192, 2.984, 22.662], [5.236, 5.065, 17.127], [4.989, 0.32, 18.144], [8.442, 5.838, 24.674], [3.054, 0.597, 19.332], [1.603, 4.25, 21.067], [1.328, 2.824, 16.958], [1.041, 1.917, 20.358], [10.193, 8.241, 22.661], [6.693, 8.239, 22.657], [6.866, 2.707, 20.629], [10.194, 6.988, 24.246], [4.944, 5.836, 24.663], [10.205, 5.61, 19.863], [10.195, 2.991, 22.66], [8.455, 7.203, 20.56], [3.195, 6.983, 24.237], [3.194, 8.236, 22.653], [10.195, 1.734, 24.242], [6.695, 0.267, 22.85], [6.695, 1.732, 24.246], [3.216, 2.313, 20.503], [8.548, 9.676, 21.031], [8.445, 0.585, 24.668], [1.444, 9.65, 23.139], [3.194, 1.733, 24.246], [6.854, 8.569, 20.415], [5.444, 2.329, 17.451], [8.443, 8.28, 24.614], [0.049, 7.455, 20.618], [4.943, 8.278, 24.611], [8.446, 3.026, 24.616], [4.943, 4.395, 23.143], [6.695, 5.514, 22.852], [8.444, 4.402, 23.146], [0.386, 8.063, 18.75], [6.306, 6.875, 19.364], [4.713, 4.224, 21.065], [1.446, 8.278, 24.612], [4.945, 9.649, 23.14], [1.114, 9.526, 20.999], [8.133, 5.671, 19.305], [1.446, 5.837, 24.67], [3.431, 0.504, 16.831], [6.689, 2.988, 22.665], [2.995, 6.242, 15.442], [8.552, 6.425, 17.483], [5.081, 7.094, 17.916], [3.478, 6.299, 18.591], [6.175, 0.018, 16.402], [0.943, 0.036, 16.109], [7.211, 9.108, 16.954], [6.971, 5.678, 15.356], [9.012, 9.264, 16.399], [6.261, 7.576, 16.514], [0.544, 3.571, 14.345], [2.793, 8.286, 13.713], [6.863, 1.897, 15.448], [1.245, 6.221, 13.371], [7.44, 3.72, 16.691], [2.804, 4.702, 16.906], [9.481, 3.672, 18.486], [3.334, 0.031, 14.696], [3.091, 8.814, 20.138], [3.072, 3.622, 19.06], [9.168, 3.872, 13.066]]}, "structure_after_r2SCAN": {"cell_angstrom": [10.5, 10.5, 30.0], "elements": "O O Si O Si Si Si O O O O Si O O O O O O O Si O Si O Si O Si Si O O Si O Si O O O O O Si O O Si O Si Si O O Si O O O O Si Si O O O Si O Si O O O O O O O O Si O Si Si O Hf O O Hf O Hf O O Hf O Hf O O O O O Hf Hf O O Hf O O O O Hf O O Hf O O O O O O O Hf Hf O O O O Hf O Hf O Hf Hf O O Hf Hf Hf O O Hf O O Hf O Hf O O O O Hf O Hf O O O O O Ga O O O Ga Y O O O O Y O O Y O Y Y O Y", "tags": "01110001101101101001010101101101101111000100010111111011000110001001110122111111122221211221121121211211112212212122222112221121222221112211212111111111111111111111", "positions_angstrom": [[1.367, 3.552, 9.356], [10.588, 4.992, 11.439], [6.86, 4.879, 9.916], [1.892, 1.459, 13.604], [2.68, 0.043, 7.561], [1.785, 3.06, 7.86], [7.221, 2.867, 6.245], [4.996, 1.77, 14.484], [9.04, 9.851, 11.307], [1.906, 1.447, 7.793], [6.864, 0.875, 11.268], [4.216, 8.563, 12.605], [5.672, 4.278, 8.948], [9.359, 1.735, 16.016], [6.885, 8.522, 11.527], [3.459, 10.0, 8.907], [3.336, 3.678, 14.127], [0.466, 3.497, 6.935], [2.461, 7.602, 8.887], [0.412, 0.892, 12.951], [6.526, 1.433, 5.844], [1.015, 6.375, 11.814], [8.234, 2.994, 7.597], [7.476, 9.904, 10.905], [9.153, 5.465, 6.867], [6.562, 7.01, 12.114], [6.319, 3.946, 17.516], [6.089, 9.77, 7.078], [10.0, 0.166, 14.08], [4.876, 3.206, 13.757], [8.081, 5.749, 9.186], [10.513, 9.243, 11.163], [2.153, 3.396, 11.892], [5.876, 3.805, 6.458], [7.637, 2.475, 13.205], [10.631, 7.676, 11.597], [6.21, 5.986, 10.89], [1.497, 4.298, 10.757], [10.291, 7.312, 8.18], [7.688, 7.738, 7.656], [4.943, 3.433, 7.769], [9.129, 4.901, 14.933], [8.811, 6.591, 7.988], [9.366, 3.856, 6.715], [3.839, 0.305, 6.414], [3.713, 8.429, 11.052], [5.399, 0.698, 6.81], [2.158, 5.806, 10.767], [5.251, 2.933, 12.17], [7.634, 6.328, 13.091], [4.767, 9.977, 13.034], [2.182, 7.228, 14.495], [6.771, 2.401, 11.834], [5.242, 8.067, 8.868], [7.425, 3.599, 10.832], [0.84, 5.55, 16.808], [3.756, 8.474, 9.439], [8.5, 3.417, 5.326], [6.584, 8.789, 8.245], [5.161, 7.271, 12.919], [10.248, 2.141, 12.252], [1.533, 9.385, 7.265], [3.312, 3.668, 7.558], [7.314, 9.8, 9.294], [5.913, 4.176, 14.479], [0.505, 9.265, 9.658], [5.182, 1.82, 8.0], [10.063, 0.261, 15.713], [4.593, 9.001, 18.159], [1.941, 3.122, 13.491], [1.046, 8.33, 8.444], [0.983, 10.184, 12.025], [8.729, 9.764, 23.004], [5.231, 0.699, 24.531], [8.95, 2.014, 20.33], [1.853, 1.217, 17.675], [2.228, 7.033, 20.701], [3.436, 5.473, 20.211], [0.967, 7.931, 15.278], [5.506, 1.792, 19.997], [10.366, 0.499, 20.24], [10.476, 5.632, 22.722], [1.724, 4.513, 23.008], [3.479, 0.376, 22.719], [3.477, 5.623, 22.713], [7.113, 9.845, 18.628], [10.479, 0.381, 22.711], [5.303, 9.42, 20.881], [10.47, 3.722, 20.192], [6.978, 7.099, 24.104], [1.726, 0.698, 24.532], [6.917, 4.214, 19.014], [10.553, 7.395, 16.949], [1.724, 3.14, 24.482], [10.64, 0.399, 18.377], [8.586, 4.444, 20.911], [5.223, 3.141, 24.486], [10.116, 3.865, 16.39], [3.476, 3.097, 22.526], [5.439, 5.222, 17.035], [5.209, 0.477, 18.055], [8.726, 5.952, 24.538], [3.326, 0.731, 19.255], [1.899, 4.332, 20.929], [1.515, 2.99, 16.895], [1.298, 2.062, 20.057], [10.477, 8.355, 22.525], [6.977, 8.353, 22.521], [7.141, 2.847, 20.494], [10.478, 7.102, 24.11], [5.228, 5.95, 24.527], [10.48, 5.734, 19.755], [10.479, 3.105, 22.524], [8.722, 7.33, 20.418], [3.479, 7.096, 24.1], [3.478, 8.349, 22.517], [10.479, 1.848, 24.106], [6.979, 0.38, 22.714], [6.979, 1.846, 24.109], [3.488, 2.474, 20.37], [8.826, 9.796, 20.893], [8.729, 0.698, 24.532], [1.728, 9.763, 23.003], [3.478, 1.846, 24.11], [7.121, 8.692, 20.279], [5.685, 2.48, 17.359], [8.727, 8.393, 24.477], [0.311, 7.585, 20.49], [5.227, 8.391, 24.475], [8.73, 3.14, 24.479], [5.227, 4.508, 23.007], [6.979, 5.628, 22.716], [8.728, 4.515, 23.009], [0.685, 8.179, 18.624], [6.556, 7.014, 19.229], [4.989, 4.35, 20.939], [1.73, 8.392, 24.476], [5.229, 9.762, 23.003], [1.384, 9.664, 20.859], [8.396, 5.795, 19.172], [1.73, 5.951, 24.533], [3.629, 0.703, 16.769], [6.973, 3.101, 22.528], [3.202, 6.453, 15.434], [8.778, 6.574, 17.36], [5.314, 7.246, 17.792], [3.718, 6.506, 18.535], [6.369, 0.154, 16.291], [1.164, 0.223, 16.037], [7.43, 9.262, 16.841], [7.149, 5.834, 15.254], [9.235, 9.426, 16.318], [6.492, 7.728, 16.394], [0.685, 3.69, 14.285], [2.937, 8.455, 13.679], [7.047, 2.029, 15.382], [1.567, 6.277, 13.303], [7.638, 3.897, 16.568], [2.992, 4.839, 16.81], [9.658, 3.867, 18.374], [3.503, 0.17, 14.653], [3.341, 8.908, 19.982], [3.363, 3.79, 18.92], [9.265, 3.986, 12.989]]}, "run_times": ["melt and quench of 2 cells with the learned potential PET-MAD, 64 runs (164 atoms): 2,831 to 5,038 s each on 4 vCPUs (AMD EPYC, Intel Xeon).", "r²SCAN relaxation, 128 runs (164 atoms): 103 to 878 s each on 16 vCPUs (AMD EPYC, Intel Xeon).", "HSE06 single point, 4 runs (164 atoms): 434 to 702 s each on 16 vCPUs (AMD EPYC, Intel Xeon)."]}